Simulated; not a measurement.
{"formula": "Rb2PtF8", "space_group": "C2/m", "property": "band gap", "method": {"name": "HSE06, without phonons or spin–orbit coupling", "program": "dft", "known_error": "In our one test on a magnet of a 4d or 5d metal HSE06's gap was about 2 eV wider than the measured one, and in 44 magnetic insulators of 3d metals it missed by 0.7 eV on average."}, "notes": ["Whether the gap is direct is judged in the zone of the magnetic cell, which is twice as large as the crystal's primitive cell and folds its bands.", "Spin–orbit coupling, which is left out, may change this gap.", "The remaining notes are on the crystal's structure and ground state.", "The magnetic orders were compared without spin–orbit coupling, which is strong on Pt, and can change which is lowest.", "r²SCAN can choose the wrong magnetic order, or give one to a crystal that really has none."], "caution": "The crystal's structure or ground state is in some doubt; see the notes after the results.", "structure": {"cell": {"a": 11.564, "b": 8.287, "c": 5.065, "beta": 113.6}, "sites": [["Rb", "4i", 0.3288, 0, 0.7021], ["Pt", "2a", 0, 0, 0], ["F", "4i", 0.0964, 0, 0.7776], ["F", "4i", 0.4334, 0, 0.3029], ["F", "8j", 0.111, 0.1595, 0.2426]], "relaxed_in": "r²SCAN", "starting_structure": "a calculated one from the Alexandria database"}, "values": {"band_gap_eV": 1.64, "gap_type": "direct", "least_direct_gap_eV": 1.64, "band_gap_with_spin_orbit_eV": null, "sizes_of_the_largest_moments_within_atomic_spheres_μB": {"F": 0.48, "Pt": 0.44}}, "ground_state": {"method": "r²SCAN", "program": "dft", "energy_above_hull_meV_per_atom": 41, "band_gap_eV": 0.26, "band_gap_with_spin_orbit_eV": 0.32, "magnetic_order": "antiferromagnetic", "kind_of_order_is_decided_in_this_method": false}, "notes_on_the_results": {"notes": ["HSE06 with spin–orbit coupling isn't set up here for magnets. The change that the coupling makes in r²SCAN would leave a gap of 1.69 eV, but what it does to this partly filled shell there needn't hold in HSE06.", "The remaining notes are on the crystal's structure and ground state.", "Started from a learned potential's guess instead, DFT relaxes the crystal into another form, with space group C2/m and 17.62 Å³ per atom, which is 17 meV per atom lower, and which the energy above the hull doesn't count.", "By the formula's charges, its Pt has four 5d electrons, and in an octahedron spin–orbit coupling usually leaves such an ion with no moment (J = 0). So the real crystal may well have no moments on Pt, and no order of them. In our tests K₂OsBr₆ and Ba₂YIrO₆ kept their moments even with the coupling, though both are really non-magnetic (Warzanowski et al., doi:10.1103/PhysRevB.108.125120, 2023; and Hammerath et al., arXiv:1707.06027, 2017)."]}, "run_times": {"this_property": ["HSE06 single point with band energies, 2 runs (22 atoms, 18 k-points, spin-polarised): 78 s (bands at 7 k-points) and 88 s (bands at 9 k-points) on 16 vCPUs (Intel Xeon)."]}}